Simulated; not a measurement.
{"formula": "CaMnF4", "space_group": "I4/mcm", "property": "magnetic ground state among collinear orders", "method": {"name": "r²SCAN+U (U = 1.7 eV on Mn)", "program": "dft", "known_error": "On oxides and halides with a U in our tests, it told rightly whether a magnet has a net moment or is an antiferromagnet in 158 of 184, missed measured ordered moments by 0.3 μB on average, and gave an order to 10 of 11 that really have none. Its competing phases and elements may have used one too. Put on one zero, their energies agreed within 0.13 meV per atom in nine of ten, but about one magnetic run in fifty ended in another state."}, "notes": ["The moments are spins alone, and a site's is that within a sphere whose radius is about 0.4 of its atom's shortest bond.", "In our tests on five chlorides and bromides, the gap in r²SCAN with a U was up to 1.5 eV too narrow. We have tested no fluoride, whose gap may be several eV too narrow."], "caution": "Some of these results are doubtful; see the notes after them.", "values": {"magnetic_order": "antiferromagnetic", "kind_of_order_is_decided_in_this_method": true, "net_moment_μB_per_formula_unit": 0.0, "site_moments_μB": {"Mn": [4.28, -4.28]}, "list_of_orders": [{"order": "the ground state's order (spins opposed in all of the Mn–Mn pairs at 3.78 Å and 1/3 at 5.34 Å)", "energy_meV_per_magnetic_atom": -3.0}, {"order": "spins opposed in all of the Mn–Mn pairs at 3.78 Å and none at 5.34 Å", "energy_meV_per_magnetic_atom": -3.0}, {"order": "spins opposed in half of the Mn–Mn pairs at 3.78 Å and all at 5.34 Å", "energy_meV_per_magnetic_atom": -1.8}, {"order": "spins opposed in half of the Mn–Mn pairs at 3.78 Å and 2/3 at 5.34 Å", "energy_meV_per_magnetic_atom": -1.7}, {"order": "parallel spins", "energy_meV_per_magnetic_atom": 0}]}, "structure": {"cell": {"a": 5.343, "c": 10.664}, "sites": [["Ca", "4a", 0, 0, 0.25], ["Mn", "4d", 0, 0.5, 0], ["F", "16l", 0.2206, 0.7206, 0.1231]], "relaxed_in": "r²SCAN+U (U = 1.7 eV on Mn)", "starting_structure": "a calculated one from the Materials Project"}, "ground_state": {"method": "r²SCAN+U", "program": "dft", "energy_above_hull_meV_per_atom": 24}, "notes_on_the_results": {"notes": ["By their coarse meshes of k-points, the list's energies can be several meV off.", "Another structure of this formula, one from Alexandria in space group C2/c, lies 12 meV per atom below the crystal.", "Spins are opposed in all of the Mn–Mn pairs at 3.78 Å and in 1/3 at 5.34 Å. The spins form alternating (101) layers, 2.4 Å apart.", "This is the lowest state found from seven collinear starts. The list's distances and energies, per Mn, are from rougher runs with fewer k-points, on the structure relaxed from parallel spins. With the full k-points, and relaxed only where that promised a gain, this state lies 3.0 meV per Mn below parallel spins. Relaxing this order promised next to no gain, so its structure is the one to which the parallel start relaxed. The list leaves out further states, from −1.6 up."]}}